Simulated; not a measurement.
{"formula": "CsHgAsS3", "space_group": "P2_1/c", "property": "Bader charges", "method": {"name": "r²SCAN+rVV10, with Bader's analysis of the density", "program": "our DFT code", "known_error": "In our tests on over 100 crystals, our DFT code's and VASP's mean charges of an element differed by 0.01 e in the median, and by about 0.3 e at most, in perchlorates, where our DFT code's match a calculation with all the electrons."}, "notes": ["Sites are numbered by element in the order of the structure's list, and are given only where an element's atoms differ by 0.05 e or more.", "A Bader charge is not an oxidation state: in a salt it's usually smaller, and in an alloy it also counts how the atoms share the space.", "Our own script averages the atoms' charges, and gives any maximum of the density on a bond between two like atoms of a non-metal or metalloid to those atoms.", "The values leave out spin–orbit coupling.", "The remaining notes are on the crystal's structure and ground state.", "The gap in r²SCAN+rVV10 is typically 20 to 30% too narrow, by our tests."], "values": {"mean_charges_e": {"Cs": 0.84, "Hg": 0.54, "As": 0.79, "S": -0.72}, "charges_of_unlike_sites_e": {"S1": -0.76, "S2": -0.72, "S3": -0.69}, "mean_basin_volumes_Å3": {"Cs": 38.6, "Hg": 24.0, "As": 19.7, "S": 31.0}}, "structure": {"cell": {"a": 10.092, "b": 6.66, "c": 13.971, "beta": 131.58}, "sites": [["Cs", "4e", 0.1157, 0.2128, 0.181], ["Hg", "4e", 0.4843, 0.1523, 0.1371], ["As", "4e", 0.3997, 0.6422, 0.0332], ["S", "4e", 0.2188, 0.1105, 0.4809], ["S", "4e", 0.2558, 0.6972, 0.346], ["S", "4e", 0.3357, 0.6543, 0.6306]], "relaxed_in": "r²SCAN+rVV10", "starting_structure": "a measured one from the Crystallography Open Database"}, "ground_state": {"method": "r²SCAN+rVV10", "program": "our DFT code", "energy_above_hull_meV_per_atom": 0, "magnetic_order": "none"}, "run_times": {"this_property": ["Our DFT code, r²SCAN+rVV10 single point with Bader charges (24 atoms, 54 k-points): 25 s on 16 vCPUs (AMD EPYC)."]}}